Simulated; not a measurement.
{"step": "IrCl(CO)* → Ir(CO)* + Cl*", "face": "IrAl(110)", "about": "Part of a network of reactions for the thermal atomic layer deposition of IrAl on itself. The slab was cut from the crystal at rev-vdW-DF2's lattice (a = 3.006 Å), and is 6.5 Å thick, with its lowest 50% of atoms held and Al and Ir outermost. In rev-vdW-DF2 it had the lowest surface energy, by only 1 to 3%, of 8 endings of 5 low-index faces that aren't polar, each in its smallest cell, at chemical potentials midway between those of the film's equilibria with its two neighbouring solids. In rev-vdW-DF2's tests of this slab with Cl, CO and an adatom, a finer k-mesh than the energies' moved an energy of adsorption by up to 0.04 eV (2.2%), a wider cell (where the site was the same) by 0.02 eV (1.0%), and more held layers by 0.08 eV (4.1%), where the percentages are of those energies' mean size.", "method": "Plane-wave PAW DFT in our DFT code. rev-vdW-DF2 made the structures and vibrations, from starts that learned potentials proposed, and r²SCAN+rVV10, optB88-vdW and RPBE are single points on those structures. optB88-vdW is close kin to rev-vdW-DF2, so their agreement shows little, and RPBE has no dispersion, so it binds large fragments too weakly. A star marks what is adsorbed. Each fragment is alone in its cell on a clean face, where a film that grows is crowded and rough. Energies are electronic, with no zero-point energy unless they say so. The slab is Al32Ir32, with its lowest 32 atoms held, in a cell of 1.02 nm² by 22.5 Å, with a dipole correction. Its k-mesh is 2×2 shifted for structures and 3×3 for energies, which are extrapolated from a Gaussian smearing of 0.2 eV. Each energy had a search for lower electronic states. rev-vdW-DF2's also tested for a magnet, and the other methods have spin only where it found one. Wavenumbers are with the slab held still, so by the reduced mass the stretch of a bond to one of its atoms is too low, by up to about half where that atom is much the lighter. Reactants and products are each at their lowest found, and apart, from runs that aren't among those timed here. Atoms count as bonded within 1.22 times the sum of their covalent radii plus 0.1 Å, and hollows of different stacking aren't told apart.", "search": "The learned potential PET-MAD began 18 scans and 40 guesses with the bonds half made, and refined the lowest, which it also tried at 24 other places. Another learned potential climbed from 32 copies of the lowest tops. DFT tried 3 of the lowest paths, and a lower one may exist. Moves between sites and conformers are taken to be faster than the step. One calculator jumped between all these structures, which is the likely cause of any warning on its trajectory's energy.", "known_errors": ["Against 15 barriers of small molecules on Ru, Rh, Ir and NiAl, derived from measurements (three are those of functionals that match molecular beams, one of them RPBE), the mean absolute error was 0.41 eV (46% of the mean size) in rev-vdW-DF2, 0.50 (55%) in r²SCAN+rVV10, 0.35 (39%) in optB88-vdW and 0.16 (18%) in RPBE. On average rev-vdW-DF2 put the 7 from the gas 0.56 eV (77%) too low, the 5 splittings on the surface 0.29 eV (31%) too low and the 3 recombinations 0.28 eV (22%) too high. In rev-vdW-DF2, 29 differences between them of over 0.2 eV (0.87 on average) were 58% off, and 86% had the right sign. So rev-vdW-DF2 missed our pass mark (0.2 eV and 25%, with differences under 50% off and 85% right in sign). RPBE met it. Trends between faces are barely tested. No measured case had a halogen, a precursor or a large ligand, or was on Mo or a silicide.", "In all 26 whole reactions that were checked against tabulated enthalpies (of metal halides, carbonyls and RuO₄), all four methods put the way from the gaseous precursor to the film too far uphill, by a mean 1.6 to 1.9 eV a molecule (47% to 57% of the mean size). Their spread doesn't show this error, and how it's shared among the steps is unknown.", "A random 162 steps were searched again on PET-MAD alone, about three times as hard and from another seed. In rev-vdW-DF2 its top was over 0.1 eV lower (about 14% of a typical barrier) in 24, and that much higher in 11. Only 10 of the lower ones were converged saddles that lead to the products, and those were at most 0.5 eV lower.", "As a test of the program alone, VASP made r²SCAN+rVV10 single points on the same structures for 1099 steps of smaller fragments without spin. Its barriers differed from our DFT code's by a mean 0.004 eV (0.6% of their mean size), and by at most 0.03."], "outcome": "The top is a saddle that was converged on DFT's forces, with a negative curvature along its mode. DFT relaxations from its two sides gave the structures before and after it. Those could stop at 0.05 eV/Å, so either may be a shelf and no true minimum.", "top_above_the_reactants_eV": {"rev-vdW-DF2": 0.54, "r²SCAN+rVV10": 0.61, "optB88-vdW": 0.5, "RPBE": 0.54, "range": "0.11 eV, 20% of their mean size (0.11 eV without RPBE)"}, "reaction_energy_eV": {"rev-vdW-DF2": 0.37, "r²SCAN+rVV10": 0.43, "optB88-vdW": 0.34, "RPBE": 0.34, "range": "0.09 eV, 24% of their mean size (0.09 eV without RPBE)", "signs": "agree"}, "rates": {"about": "By transition-state theory, at kT/h over the highest in free energy of the top and the two sides, with no tunnelling, diffusion or count of equivalent paths. Where two fragments meet, a constant is per site, and is to be multiplied by both coverages. The adsorbate's atoms vibrate harmonically on a rigid slab, with imaginary modes and those under 50 cm⁻¹ raised to that, which understates the entropy of what is loosely bound.", "°C": [200, 300, 400], "forward": {"rev-vdW-DF2_zero_point_change_to_the_top_eV": -0.01, "rev-vdW-DF2_prefactor_over_the_top_at_300_°C_per_s": "4.3e+12", "log10_rate_constant_per_s": {"rev-vdW-DF2": [7.0, 8.0, 8.7], "r²SCAN+rVV10": [6.3, 7.4, 8.2], "optB88-vdW": [7.4, 8.3, 9.0], "RPBE": [7.0, 8.0, 8.7], "range": [1.1, 0.9, 0.8], "range_without_RPBE": [1.1, 0.9, 0.8]}}, "backward": {"rev-vdW-DF2_zero_point_change_to_the_top_eV": 0.0, "rev-vdW-DF2_prefactor_over_the_top_at_300_°C_per_s": "1.7e+12", "log10_rate_constant_per_s": {"rev-vdW-DF2": [10.4, 10.8, 11.0], "r²SCAN+rVV10": [10.4, 10.7, 11.0], "optB88-vdW": [10.5, 10.8, 11.0], "RPBE": [10.1, 10.5, 10.7], "range": [0.4, 0.3, 0.3], "range_without_RPBE": [0.1, 0.1, 0.0]}}}, "in_rev-vdW-DF2": {"apart": {"IrCl(CO)*": "Ir to 2 Al and 2 Ir; Cl to 1 Ir", "Ir(CO)*": "Ir to 2 Al and 2 Ir", "Cl*": "Cl to 2 Al and 1 Ir"}, "along_the_path": {"before": {"eV_against_the_top_on_the_structures_mesh": -0.03, "parting_Ir1–Cl4_Å": 2.6, "bonded": "Ir to 2 Al and 2 Ir; Cl to 1 Ir"}, "top": {"eV_against_the_top_on_the_structures_mesh": 0.0, "parting_Ir1–Cl4_Å": 2.92, "bonded": "Ir to 2 Al and 2 Ir; Cl to 1 Al and 1 Ir"}, "after": {"eV_against_the_top_on_the_structures_mesh": -0.16, "parting_Ir1–Cl4_Å": 3.73, "bonded": "Ir to 2 Al and 2 Ir; Cl to 1 Al and 1 Ir"}}, "at_the_top": {"bonds_to_the_slab_Å": {"Ir1–Al(s)": [2.36, 2.39], "Ir1–Ir(s)": [2.75, 2.85], "Cl4–Ir(s)": [2.46], "Cl4–Al(s)": [2.84]}, "own_bonds_Å": {"Ir1–C2": 1.86, "C2–O3": 1.16}, "bader_charge_e": -1.42, "bader_charges_e": {"Ir1": -0.74, "C2": 0.91, "O3": -1.11, "Cl4": -0.48}, "work_function_eV": {"clean": 5.22, "with_it": 5.57}, "d_band_centre_of_the_bonded_atoms_when_clean_eV": -1.69, "largest_move_of_a_slab_atom_Å": 0.24, "wavenumbers_cm-1": "29i 43 58 87 98 116 135 229 433 452 498 1972", "structure_Å": "Ir1 0.00 0.00 1.61; C2 -1.17 0.82 2.80; O3 -1.90 1.37 3.52; Cl4 -0.43 -2.85 2.09; Al(s) 1.01 1.52 0.06; Al(s) -0.99 -1.21 -0.16; Ir(s) -1.72 1.37 -0.21; Ir(s) 1.77 -1.06 -0.22; Ir(s) 0.12 -3.61 -0.18"}}, "run_times": ["a search for a fragment's poses with the learned potential PET-MAD (68 atoms): 283 s on 16 vCPUs (Intel Xeon).", "a search for a step's saddles with the learned potential PET-MAD (68 atoms): 686 s on 16 vCPUs (AMD EPYC).", "rev-vdW-DF2 search for a saddle and its ends in our DFT code, with the learned potential PET-MAD choosing the steps (68 atoms): 626 s on 16 vCPUs (Intel Xeon).", "rev-vdW-DF2 relaxation of a slab in our DFT code (64 atoms): 18 s on 16 vCPUs (AMD EPYC).", "rev-vdW-DF2 single point on a slab in our DFT code, with a search for lower electronic states, 3 runs (64 to 68 atoms): 18 to 249 s each on 16 vCPUs (AMD EPYC, Intel Xeon).", "r²SCAN+rVV10 single point on a slab in our DFT code, with a search for lower electronic states, 2 runs (64 to 68 atoms): 67 to 89 s each on 16 vCPUs (AMD EPYC).", "optB88-vdW single point on a slab in our DFT code, with a search for lower electronic states, 2 runs (64 to 68 atoms): 24 to 33 s each on 16 vCPUs (AMD EPYC).", "RPBE single point on a slab in our DFT code, with a search for lower electronic states, 2 runs (64 to 68 atoms): 18 to 77 s each on 16 vCPUs (AMD EPYC, Intel Xeon).", "searches for saddles and their ends with a learned potential, and not DFT (68 atoms): 17 s on one shared H100.", "rev-vdW-DF2 force constants of an adsorbate by finite differences in our DFT code (68 atoms): 394 s on 16 vCPUs (Intel Xeon)."]}